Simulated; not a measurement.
{"material": "amorphous SiO₂/largely crystalline HfO₂ with an oxide layer of 75% C and 25% Lu", "family": "dipole layers between amorphous silica and largely crystalline hafnia", "design": {"dopant": "Lu", "codopant": "C", "share": 75}, "added_cations_1e14_per_cm2": {"C": 5.44, "Lu": 1.81}, "method": "Learned potentials made this structure. NEP89 quenched the two films, and PET-MAD relaxed them, and then, with every mass set to 25 u, melted the middle of the stack at 5000 K, held it at 3200 K for 4.5 ps, cooled it to 1400 K in 9 ps and then to 100 K, and relaxed it. r²SCAN at 500 eV (PAW, Γ point, dipole correction) then relaxed it for up to 12 steps, towards 0.12 eV/Å. Atoms tagged 0 stayed where the potentials put them, and those tagged 2 moved as one body. The undoped stacks' and crystalline oxides' values were calculated beforehand in the DFT code, with the same PAW files. A threshold shift is the vacuum step of a blank, which is the same stack with a layer of HfO₂, less this stack's. In trials with C alone, no chain of bonds joined the silica to the hafnia in 12 of 16 cells. The shift of such a cell is that of two separate faces with the oxide between them, and not of a bonded gate stack. About half of the carbon was free CO₂.", "check_against_measurements": "This method missed its check: for six elements, differences between mean shifts were 0.32 V off, where 0.25 was allowed and predicting no change gives 0.44. That supports a large change's direction, and not its size. The other quantities are unchecked. No measured shift was compared for C. No measured shift was compared for Lu.", "limits": "There is no silicon channel, gate metal or fixed charge, and the layer was put at the interface by hand. The potentials have no explicit long-range electrostatics. PET-MAD's energies favour large dipoles more than r²SCAN's do, so it probably exaggerates differences between layers. The slab's free faces can set its gap. The melt's height is fixed by an assumed volume for each oxide, which the added thickness mostly repeats.", "note": "This is one small glass. Its step scatters from glass to glass by 0.6 to 1.2 V, depending on the layer, so only the mean of many is a prediction. A state's shares are as the DFT code divides it among the atoms, and another division would give other shares.", "zero_of_the_shifts": "The blank only adds HfO₂ to HfO₂, which should shift nothing, yet its vacuum step lies 0.26 ± 0.05 V from that of the stack with no layer, for an unknown cause. So the zero of these shifts is unsure by about that much, and those from the blank were mostly more negative than the measured ones.", "threshold_shift_of_all_cells_V": {"mean": -0.466, "standard_error": 0.112, "cells": 119, "mean_from_the_stack_with_no_layer": -0.196}, "r2SCAN": {"vacuum_step_hafnia_less_silica_eV": -1.757, "slab_gap_eV": 4.197, "highest_filled_state_shares": {"Si": 0.0, "O": 0.94, "Hf": 0.04, "C": 0.01, "Lu": 0.01}, "lowest_empty_state_shares": {"Si": 0.0, "O": 0.4, "Hf": 0.6, "C": 0.0, "Lu": 0.0}, "threshold_shift_V": -0.075, "largest_force_left_eV_per_angstrom": 0.744, "dopants": {"C": {"effective_coordination_number": 2.49, "oxygen_bond_angstrom": 1.221, "share_of_its_oxygens_on_Si": 0.0, "share_of_its_oxygens_on_Hf": 0.47}, "Lu": {"effective_coordination_number": 4.04, "oxygen_bond_angstrom": 2.134, "share_of_its_oxygens_on_Si": 0.33, "share_of_its_oxygens_on_Hf": 0.33}}, "Si_O_Si_bridges": 46, "oxygens_on_one_Si": 4, "O_O_bonds": 0}, "structure_from_the_learned_potentials": {"cell_angstrom": [10.5, 10.5, 30.0], "elements": "Si O O O O Si O Si O O O O O O O O Si O O O O Si Si O Si Si Si Si O O O O O O O O O Si O O O Si Si O O O Si O Si Si Si Si O O Si O O O O O O O Si Si O O Si Si O Si O O Hf O O O Hf O O Hf O Hf Hf Hf O O O Hf Hf Hf O O O O O O O O O O O Hf O Hf Hf O O O Hf Hf O Hf O Hf O O O O O Hf Hf O O O O O Hf O O O O Hf Hf O Hf O O O O O O O Hf Hf O C O O O O O O O O C C O Lu O Lu O O C C C O O", "tags": "11111001100110100000000001110111011111111100100110011011011010110000000121211111112121121212121212212222112111111121222221222111221221112222122211111111111111111111111", "positions_angstrom": [[1.582, 9.553, 11.392], [6.046, 3.778, 11.304], [8.198, 9.845, 13.005], [2.014, 7.964, 11.33], [4.081, 0.314, 10.206], [8.188, 0.898, 6.799], [1.486, 5.811, 5.15], [3.658, 1.067, 11.565], [10.481, 6.48, 11.87], [5.612, 6.841, 7.147], [10.018, 4.666, 8.41], [8.243, 3.342, 9.954], [9.662, 4.698, 13.551], [2.063, 1.444, 7.77], [8.735, 9.098, 10.394], [3.98, 1.221, 5.822], [5.26, 0.381, 6.393], [0.76, 6.857, 7.466], [5.217, 0.581, 7.993], [10.128, 4.132, 5.903], [8.543, 2.496, 7.126], [6.962, 6.324, 7.946], [1.515, 7.2, 6.06], [6.756, 0.891, 5.987], [4.861, 9.972, 9.101], [1.472, 6.402, 11.259], [9.434, 2.328, 10.423], [8.048, 2.289, 14.591], [9.312, 0.175, 5.825], [2.872, 2.511, 11.403], [8.059, 5.495, 11.577], [2.398, 5.268, 12.011], [3.102, 7.544, 6.273], [0.132, 9.75, 12.067], [5.035, 1.459, 12.349], [2.685, 10.43, 12.252], [6.237, 9.391, 9.738], [10.406, 3.32, 13.126], [1.51, 10.272, 9.932], [10.386, 1.752, 9.226], [6.663, 5.459, 9.321], [5.578, 2.981, 12.645], [1.259, 4.335, 5.864], [4.125, 8.691, 8.408], [1.49, 5.862, 9.734], [7.865, 5.227, 7.08], [2.407, 1.551, 6.14], [8.551, 7.062, 13.722], [9.152, 6.0, 12.688], [0.943, 5.465, 8.287], [9.067, 4.085, 7.159], [7.731, 9.159, 9.13], [6.891, 2.887, 13.602], [0.387, 9.993, 7.69], [9.062, 10.046, 11.699], [9.522, 2.174, 13.897], [1.448, 0.438, 5.444], [8.785, 1.063, 11.166], [4.236, 3.766, 13.212], [7.754, 7.709, 8.378], [10.338, 3.126, 11.515], [8.077, 10.421, 8.145], [7.267, 4.536, 10.532], [2.751, 3.748, 12.511], [0.643, 8.482, 5.507], [5.111, 9.277, 6.068], [0.287, 9.986, 6.066], [4.492, 8.036, 6.951], [2.027, 2.975, 5.406], [0.948, 0.635, 8.691], [1.867, 4.512, 7.367], [1.496, 3.311, 13.487], [8.383, 9.724, 23.311], [8.538, 1.139, 19.073], [4.502, 9.717, 24.797], [8.592, 2.927, 21.162], [4.507, 8.155, 20.681], [0.965, 2.445, 17.364], [5.955, 9.632, 20.38], [4.403, 4.463, 20.707], [7.485, 0.98, 15.395], [4.723, 4.547, 17.088], [0.549, 0.963, 24.408], [7.511, 9.991, 19.093], [7.268, 0.975, 23.028], [8.602, 6.016, 21.138], [1.425, 4.512, 19.526], [5.8, 0.97, 24.422], [10.298, 4.527, 20.79], [3.14, 6.208, 23.317], [3.471, 7.791, 19.115], [1.694, 9.71, 24.835], [0.599, 0.468, 16.209], [4.503, 6.212, 24.799], [5.84, 2.796, 20.553], [1.695, 6.208, 24.836], [6.695, 3.83, 18.072], [6.948, 6.224, 24.849], [1.698, 2.709, 24.835], [1.32, 6.252, 17.467], [4.553, 4.468, 22.834], [0.551, 7.961, 24.412], [4.549, 0.965, 22.836], [0.55, 4.46, 24.411], [6.659, 2.034, 17.015], [5.057, 2.782, 16.293], [4.506, 2.72, 24.791], [5.621, 6.468, 17.513], [9.809, 1.179, 20.653], [1.874, 6.632, 19.429], [0.825, 0.876, 19.498], [4.722, 0.99, 20.557], [3.824, 4.16, 18.834], [2.026, 2.481, 19.575], [9.796, 0.975, 22.824], [6.121, 0.568, 18.209], [9.8, 7.969, 22.829], [4.553, 7.96, 22.839], [9.753, 9.724, 24.782], [5.799, 4.47, 24.424], [8.386, 6.224, 23.317], [5.416, 5.78, 15.451], [7.271, 7.972, 23.031], [6.949, 2.721, 24.844], [6.945, 9.721, 24.841], [8.826, 9.714, 20.971], [7.328, 4.128, 19.98], [8.225, 7.879, 18.963], [2.022, 0.96, 23.02], [9.754, 6.218, 24.79], [0.634, 2.714, 21.117], [8.384, 2.724, 23.313], [3.139, 9.711, 23.318], [6.009, 5.545, 20.381], [9.66, 7.73, 20.7], [0.631, 4.748, 16.036], [9.797, 4.472, 22.828], [2.026, 7.959, 23.027], [7.27, 4.477, 23.033], [2.022, 4.46, 23.022], [3.324, 2.664, 21.202], [9.756, 2.72, 24.784], [5.802, 7.968, 24.426], [3.138, 2.712, 23.313], [3.818, 10.241, 15.594], [5.387, 7.647, 12.489], [8.188, 3.282, 15.918], [0.486, 8.054, 19.33], [6.131, 7.874, 15.846], [3.498, 9.751, 21.212], [4.998, 6.858, 11.752], [2.426, 8.388, 15.646], [3.556, 1.263, 19.099], [8.226, 9.089, 17.14], [1.608, 5.322, 16.623], [0.785, 1.434, 16.789], [8.708, 6.928, 16.961], [9.214, 4.819, 16.954], [3.402, 6.248, 21.146], [7.714, 8.722, 14.62], [5.762, 8.468, 13.229], [0.652, 6.349, 21.114], [5.735, 6.747, 16.247], [3.125, 9.313, 15.622], [8.415, 7.924, 17.658], [9.187, 4.475, 19.022], [2.815, 4.995, 16.375]]}, "structure_after_r2SCAN": {"cell_angstrom": [10.5, 10.5, 30.0], "elements": "Si O O O O Si O Si O O O O O O O O Si O O O O Si Si O Si Si Si Si O O O O O O O O O Si O O O Si Si O O O Si O Si Si Si Si O O Si O O O O O O O Si Si O O Si Si O Si O O Hf O O O Hf O O Hf O Hf Hf Hf O O O Hf Hf Hf O O O O O O O O O O O Hf O Hf Hf O O O Hf Hf O Hf O Hf O O O O O Hf Hf O O O O O Hf O O O O Hf Hf O Hf O O O O O O O Hf Hf O C O O O O O O O O C C O Lu O Lu O O C C C O O", "tags": "11111001100110100000000001110111011111111100100110011011011010110000000121211111112121121212121212212222112111111121222221222111221221112222122211111111111111111111111", "positions_angstrom": [[1.528, 9.522, 11.4], [5.98, 3.738, 11.233], [8.094, 9.883, 12.88], [1.953, 7.934, 11.336], [4.008, 0.273, 10.173], [8.188, 0.898, 6.799], [1.486, 5.811, 5.15], [3.593, 1.025, 11.529], [10.465, 6.368, 11.878], [5.612, 6.841, 7.147], [10.018, 4.666, 8.41], [8.196, 3.311, 9.882], [9.568, 4.609, 13.571], [2.063, 1.444, 7.77], [8.758, 9.071, 10.352], [3.98, 1.221, 5.822], [5.26, 0.381, 6.393], [0.76, 6.857, 7.466], [5.217, 0.581, 7.993], [10.128, 4.132, 5.903], [8.543, 2.496, 7.126], [6.962, 6.324, 7.946], [1.515, 7.2, 6.06], [6.756, 0.891, 5.987], [4.861, 9.972, 9.101], [1.455, 6.361, 11.265], [9.416, 2.338, 10.354], [8.014, 2.046, 14.401], [9.312, 0.175, 5.825], [2.819, 2.472, 11.369], [8.023, 5.409, 11.548], [2.394, 5.235, 12.01], [3.102, 7.544, 6.273], [0.085, 9.727, 12.085], [4.985, 1.39, 12.279], [2.641, 10.395, 12.246], [6.24, 9.402, 9.744], [10.353, 3.252, 13.073], [1.453, 10.266, 9.95], [10.398, 1.782, 9.179], [6.643, 5.451, 9.302], [5.54, 2.9, 12.56], [1.259, 4.335, 5.864], [4.125, 8.691, 8.408], [1.483, 5.845, 9.737], [7.865, 5.227, 7.08], [2.407, 1.551, 6.14], [8.506, 7.023, 13.632], [9.105, 5.921, 12.652], [0.943, 5.465, 8.287], [9.067, 4.085, 7.159], [7.727, 9.158, 9.116], [6.898, 2.717, 13.427], [0.387, 9.993, 7.69], [9.046, 10.046, 11.635], [9.518, 2.021, 13.753], [1.448, 0.438, 5.444], [8.8, 1.052, 11.08], [4.212, 3.682, 13.178], [7.754, 7.709, 8.378], [10.28, 3.169, 11.456], [8.077, 10.421, 8.145], [7.218, 4.487, 10.484], [2.718, 3.703, 12.484], [0.643, 8.482, 5.507], [5.111, 9.277, 6.068], [0.287, 9.986, 6.066], [4.492, 8.036, 6.951], [2.027, 2.975, 5.406], [0.948, 0.635, 8.691], [1.867, 4.512, 7.367], [1.44, 3.261, 13.43], [8.228, 9.691, 22.77], [8.258, 1.146, 18.524], [4.347, 9.684, 24.256], [8.46, 2.926, 20.615], [4.351, 8.055, 20.172], [1.721, 2.178, 16.593], [5.856, 9.435, 20.033], [4.229, 4.419, 20.163], [7.439, 0.765, 15.239], [4.626, 4.32, 16.556], [0.393, 0.929, 23.867], [7.323, 9.905, 18.772], [7.112, 0.942, 22.487], [8.426, 5.958, 20.617], [1.29, 4.518, 18.958], [5.644, 0.937, 23.88], [10.189, 4.492, 20.254], [2.985, 6.175, 22.776], [3.247, 7.858, 18.625], [1.538, 9.677, 24.294], [1.186, 0.108, 15.682], [4.347, 6.178, 24.258], [5.702, 2.875, 20.069], [1.539, 6.174, 24.295], [6.591, 3.875, 17.636], [6.792, 6.19, 24.308], [1.542, 2.675, 24.294], [1.677, 6.244, 16.848], [4.397, 4.434, 22.292], [0.395, 7.927, 23.871], [4.393, 0.932, 22.295], [0.394, 4.427, 23.87], [6.689, 1.932, 16.878], [5.081, 2.511, 15.995], [4.35, 2.686, 24.249], [5.202, 6.376, 17.098], [9.626, 1.219, 20.048], [1.721, 6.642, 18.856], [0.514, 1.018, 18.731], [4.568, 0.926, 19.985], [3.672, 4.016, 18.29], [1.889, 2.468, 18.975], [9.64, 0.941, 22.283], [5.839, 0.623, 18.175], [9.644, 7.936, 22.287], [4.397, 7.926, 22.298], [9.597, 9.69, 24.241], [5.644, 4.437, 23.882], [8.23, 6.19, 22.776], [5.64, 5.559, 15.12], [7.115, 7.938, 22.49], [6.793, 2.688, 24.302], [6.79, 9.688, 24.3], [8.713, 9.714, 20.408], [7.174, 4.246, 19.551], [7.938, 7.753, 18.598], [1.866, 0.927, 22.479], [9.598, 6.185, 24.249], [0.511, 2.673, 20.555], [8.228, 2.691, 22.772], [2.983, 9.678, 22.777], [5.784, 5.626, 19.893], [9.5, 7.659, 20.168], [0.548, 4.578, 15.949], [9.642, 4.439, 22.286], [1.871, 7.925, 22.486], [7.115, 4.444, 22.492], [1.867, 4.426, 22.481], [3.172, 2.634, 20.65], [9.6, 2.687, 24.243], [5.646, 7.934, 23.885], [2.983, 2.678, 22.772], [4.2, 10.08, 15.034], [5.341, 7.587, 12.072], [8.148, 3.055, 15.699], [0.204, 7.932, 18.681], [5.939, 7.741, 15.475], [3.371, 9.704, 20.692], [4.929, 6.809, 11.33], [2.941, 8.164, 14.596], [3.297, 1.126, 18.62], [7.967, 9.047, 16.841], [1.658, 5.158, 16.172], [1.455, 1.128, 16.146], [8.467, 6.908, 16.572], [9.004, 4.787, 16.449], [3.197, 6.206, 20.599], [7.593, 8.718, 14.458], [5.74, 8.393, 12.815], [0.492, 6.338, 20.575], [5.599, 6.602, 15.891], [3.568, 9.123, 14.822], [8.157, 7.856, 17.314], [9.048, 4.503, 18.531], [2.753, 4.678, 15.717]]}, "run_times": ["melt and quench of 2 cells with the learned potential PET-MAD, 64 runs (167 atoms): 2,391 to 5,762 s each on 4 vCPUs (AMD EPYC, Intel Xeon).", "r²SCAN relaxation, 122 runs (167 atoms): 195 to 1,183 s each on 16 vCPUs (AMD EPYC, Intel Xeon).", "HSE06 single point, 4 runs (167 atoms): 502 to 599 s each on 16 vCPUs (AMD EPYC).", "r²SCAN relaxation (167 atoms): 534 s on 16 vCPUs (AMD EPYC)."]}